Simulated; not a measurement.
{"formula": "CsYZnSe3", "space_group": "Cmcm", "property": "an insulator's quasiparticle gap, as photoemission measures it", "method": {"name": "G₀W₀, starting from the crystal as relaxed in r²SCAN+rVV10", "program": "dft", "settings": {"start": "HSE06"}, "as_run": ["G₀W₀ from HSE06, by the DFT code, on the structure that r²SCAN+rVV10 relaxed in the DFT code, with the screening's full dependence on frequency and without spin–orbit coupling or phonons."], "by_quantity": ["band gap, least direct gap: G₀W₀ from HSE06"], "in_general": "One step of many-body perturbation theory corrects a starting functional's band edges for screened exchange and correlation. Excitons, phonons and spin–orbit coupling, which usually lower absorption edges, are left out. Started from r²SCAN it averaged 0.1 eV above 24 simple solids' measured gaps, and started from HSE06 0.3, scattering by 0.2. From r²SCAN, shallow filled d levels left gaps too narrow, by 1.4 eV in CuCl and 0.5 in ZnO, probably partly because our basis is incomplete. The DFT code calculates the quasiparticle levels. Our own scripts extrapolate them in plane waves and k-points, interpolate the corrections onto the crystal's denser bands, and for heavy atoms may estimate spin–orbit coupling from its effect in r²SCAN."}, "notes": ["G₀W₀ from HSE06, by the DFT code, on the structure that r²SCAN+rVV10 relaxed in the DFT code, with the screening's full dependence on frequency and without spin–orbit coupling or phonons."], "values": {"band_gap_by_G₀W₀_from_HSE06_in_eV": 3.99, "least_direct_gap_by_G₀W₀_from_HSE06_in_eV": 4.03, "excess_of_the_least_direct_gap_over_the_band_gap_by_G₀W₀_from_HSE06_in_eV": 0.04}, "structure": {"cell": {"a": 4.129, "b": 15.784, "c": 10.908}, "sites": [["Cs", "4c", 0, 0.2589, 0.25], ["Y", "4a", 0, 0, 0], ["Zn", "4c", 0, 0.5409, 0.25], ["Se", "4c", 0, 0.946, 0.25], ["Se", "8f", 0, 0.3807, 0.5587]], "relaxed_in": "r²SCAN+rVV10", "starting_structure": "a measured one from the Crystallography Open Database"}, "notes_on_the_results": {"notes": ["Band gap by G₀W₀: 3.99 eV, indirect, from Γ to the zone-boundary point k = (0, 1, 0). The least direct gap is 4.03 eV, at Γ. Other k-points, in another valley or along a flat band, lie so near an edge in energy that whether the gap is direct is too close to tell. Taken at face value, the conduction band is 0.04 eV higher at Γ than at the zone-boundary point k = (0, 1, 0). Here k is in the reciprocal axes of the conventional cell.", "In HSE06, G₀W₀'s two edge states lie 3.05 eV apart. With bare exact exchange in place of HSE06's exchange and correlation they would lie 9.1 eV apart, so screening takes back 5.1 eV. The quasiparticles' weights Z are 0.80 at the top and 0.82 at the bottom.", "Convergence: 20 k-points, with the screening and the empty bands cut off at 100 eV, give an unconverged 3.74 eV. Extrapolating the mesh, from 10 and 20 points, changes that by +0.02 eV. Extrapolating the basis, by runs with harder PAW files and cutoffs of up to 260 eV on a coarser mesh, from r²SCAN, and by a remainder that is fitted to higher cutoffs in small cells, changes it by +0.24 eV. The numerical error is about ±0.06 eV, mostly from the basis.", "Spin–orbit coupling narrows r²SCAN's gap by 0.09 eV."], "on_the_method": {"caveats": ["The numerical error is about ±0.06 eV, mostly from the basis."], "uncertainty_of_the_calculation": {"band gap": "0.06 eV"}}}, "run_times": {"this_calculation": ["G₀W₀@HSE06 quasiparticle energies with their ground state, 2 runs (12 atoms, 887 bands, 100 eV screening cutoff): 30 s (10 k-points) and 91 s (20 k-points) on 16 vCPUs (AMD EPYC).", "G₀W₀@r²SCAN quasiparticle energies with their ground state, 2 runs (12 atoms, 4 k-points): 17 s (887 bands, 100 eV screening cutoff) and 77 s (956 bands, 105 eV screening cutoff) on 4 vCPUs.", "G₀W₀@r²SCAN quasiparticle energies with their ground state (12 atoms, 4 k-points, 1,799 bands, 165 eV screening cutoff): 40 s on 16 vCPUs (AMD EPYC).", "G₀W₀@r²SCAN quasiparticle energies with their ground state (12 atoms, 4 k-points, 3,471 bands, 260 eV screening cutoff): 4.1 min on 60 vCPUs (AMD EPYC).", "r²SCAN+rVV10 single point with band energies (12 atoms, 48 k-points, bands at 8 k-points): 10 s on 4 vCPUs (Intel Xeon).", "r²SCAN single point, 2 runs (12 atoms): 7 s (48 k-points) and 11 s (120 k-points) on 4 vCPUs (AMD EPYC).", "r²SCAN single point with band energies (12 atoms, 48 k-points, bands at 49 k-points): 7 s on 16 vCPUs (Intel Xeon).", "r²SCAN single point with band energies (12 atoms, 48 k-points, bands at 8 k-points): 14 s on 4 vCPUs (Intel Xeon).", "r²SCAN+SOC single point with band energies (12 atoms, 48 k-points, with a search for the band edges over many further k-points): 89 s on 16 vCPUs (Intel Xeon).", "Together these used 5.4 vCPU-hours."]}}